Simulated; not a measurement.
{"step": "CH3CH(CH3)O* → CH3C(CH3)O* + H*", "face": "Cu(111)", "about": "Part of a network of reactions for the thermal atomic layer deposition of Cu on itself. The slab was cut from the crystal at rev-vdW-DF2's lattice (a = 3.608 Å), and is 6.2 Å thick, with its lowest 50% of atoms held. In rev-vdW-DF2's tests of this slab with Cl, CO and an adatom, a finer k-mesh than the energies' moved an energy of adsorption by up to 0.02 eV (1.4%), a wider cell (where the site was the same) by 0.03 eV (2.2%), and more held layers by 0.04 eV (3.0%), where the percentages are of those energies' mean size.", "method": "Plane-wave PAW DFT in our DFT code. rev-vdW-DF2 made the structures and vibrations, from starts that learned potentials proposed, and r²SCAN+rVV10, optB88-vdW and RPBE are single points on those structures. optB88-vdW is close kin to rev-vdW-DF2, so their agreement shows little, and RPBE has no dispersion, so it binds large fragments too weakly. A star marks what is adsorbed. Each fragment is alone in its cell on a clean face, where a film that grows is crowded and rough. Energies are electronic, with no zero-point energy unless they say so. The slab is Cu64, with its lowest 32 atoms held, in a cell of 0.90 nm² by 25 Å, with a dipole correction. Its k-mesh is 2×2 shifted for structures and 4×4 shifted for energies, which are extrapolated from a Gaussian smearing of 0.2 eV. Each energy had a search for lower electronic states. rev-vdW-DF2's also tested for a magnet, and the other methods have spin only where it found one. Wavenumbers are with the slab held still, so by the reduced mass the stretch of a bond to one of its atoms is too low, by up to about half where that atom is much the lighter. Reactants and products are each at their lowest found, and apart, from runs that aren't among those timed here. Atoms count as bonded within 1.22 times the sum of their covalent radii plus 0.1 Å, and hollows of different stacking aren't told apart.", "search": "The learned potential PET-MAD began 18 scans and 40 guesses with the bonds half made, and refined the lowest, which it also tried at 24 other places. Another learned potential climbed from 32 copies of the lowest tops. DFT tried 3 of the lowest paths, and a lower one may exist. Moves between sites and conformers are taken to be faster than the step. One calculator jumped between all these structures, which is the likely cause of any warning on its trajectory's energy.", "known_errors": ["Against 15 barriers of small molecules on Ru, Rh, Ir and NiAl, derived from measurements (three are those of functionals that match molecular beams, one of them RPBE), the mean absolute error was 0.41 eV (46% of the mean size) in rev-vdW-DF2, 0.50 (55%) in r²SCAN+rVV10, 0.35 (39%) in optB88-vdW and 0.16 (18%) in RPBE. On average rev-vdW-DF2 put the 7 from the gas 0.56 eV (77%) too low, the 5 splittings on the surface 0.29 eV (31%) too low and the 3 recombinations 0.28 eV (22%) too high. In rev-vdW-DF2, 29 differences between them of over 0.2 eV (0.87 on average) were 58% off, and 86% had the right sign. So rev-vdW-DF2 missed our pass mark (0.2 eV and 25%, with differences under 50% off and 85% right in sign). RPBE met it. Trends between faces are barely tested. No measured case had a halogen, a precursor or a large ligand, or was on Mo or a silicide.", "A random 162 steps were searched again on PET-MAD alone, about three times as hard and from another seed. In rev-vdW-DF2 its top was over 0.1 eV lower (about 14% of a typical barrier) in 24, and that much higher in 11. Only 10 of the lower ones were converged saddles that lead to the products, and those were at most 0.5 eV lower.", "As a test of the program alone, VASP made r²SCAN+rVV10 single points on the same structures for 1099 steps of smaller fragments without spin. Its barriers differed from our DFT code's by a mean 0.004 eV (0.6% of their mean size), and by at most 0.03."], "outcome": "The top is a saddle that was converged on DFT's forces, with a negative curvature along its mode. DFT relaxations from its two sides gave the structures before and after it. Those could stop at 0.05 eV/Å, so either may be a shelf and no true minimum.", "top_above_the_reactants_eV": {"rev-vdW-DF2": 1.13, "r²SCAN+rVV10": 1.18, "optB88-vdW": 1.18, "RPBE": 1.15, "range": "0.05 eV, 4% of their mean size (0.05 eV without RPBE)"}, "reaction_energy_eV": {"rev-vdW-DF2": 0.55, "r²SCAN+rVV10": 0.63, "optB88-vdW": 0.6, "RPBE": 0.22, "range": "0.41 eV, 82% of their mean size (0.08 eV without RPBE)", "signs": "agree"}, "rates": {"about": "By transition-state theory, at kT/h over the highest in free energy of the top and the two sides, with no tunnelling, diffusion or count of equivalent paths. Where two fragments meet, a constant is per site, and is to be multiplied by both coverages. The adsorbate's atoms vibrate harmonically on a rigid slab, with imaginary modes and those under 50 cm⁻¹ raised to that, which understates the entropy of what is loosely bound.", "°C": [200, 300, 400], "forward": {"rev-vdW-DF2_zero_point_change_to_the_top_eV": -0.21, "rev-vdW-DF2_prefactor_over_the_top_at_300_°C_per_s": "1.4e+13", "log10_rate_constant_per_s": {"rev-vdW-DF2": [3.2, 5.1, 6.3], "r²SCAN+rVV10": [2.7, 4.6, 6.0], "optB88-vdW": [2.7, 4.6, 6.0], "RPBE": [3.0, 4.9, 6.2], "range": [0.5, 0.5, 0.3], "range_without_RPBE": [0.5, 0.5, 0.3]}}, "backward": {"rev-vdW-DF2_zero_point_change_to_the_top_eV": -0.04, "rev-vdW-DF2_prefactor_over_the_top_at_300_°C_per_s": "7.1e+11", "log10_rate_constant_per_s": {"rev-vdW-DF2": [6.0, 7.1, 7.8], "r²SCAN+rVV10": [6.4, 7.4, 8.0], "optB88-vdW": [6.0, 7.0, 7.8], "RPBE": [2.3, 4.0, 5.2], "range": [4.1, 3.4, 2.8], "range_without_RPBE": [0.4, 0.4, 0.2]}}}, "in_rev-vdW-DF2": {"apart": {"CH3CH(CH3)O*": "O to 3 Cu", "CH3C(CH3)O*": "O to 1 Cu", "H*": "H to 3 Cu"}, "along_the_path": {"before": {"eV_against_the_top_on_the_structures_mesh": -1.09, "parting_C5–H6_Å": 1.11, "bonded": "O to 3 Cu"}, "top": {"eV_against_the_top_on_the_structures_mesh": 0.0, "parting_C5–H6_Å": 1.72, "bonded": "H to 1 Cu; O to 2 Cu"}, "after": {"eV_against_the_top_on_the_structures_mesh": -0.59, "parting_C5–H6_Å": 3.18, "bonded": "H to 3 Cu; O to 1 Cu"}}, "at_the_top": {"bonds_to_the_slab_Å": {"H6–Cu(s)": [1.7], "O11–Cu(s)": [2.11, 2.17]}, "own_bonds_Å": {"C1–C5": 1.51, "C5–C7": 1.51, "C5–O11": 1.3}, "bader_charge_e": -0.48, "bader_charges_e": {"C1": 0.02, "C5": 0.71, "C7": 0.01, "O11": -1.13}, "work_function_eV": {"clean": 5.02, "with_it": 4.16}, "d_band_centre_of_the_bonded_atoms_when_clean_eV": -2.44, "largest_move_of_a_slab_atom_Å": 0.11, "wavenumbers_cm-1": "791i 55 59 95 146 171 190 198 250 387 489 533 682 811 887 938 1021 1036 1190 1232 1322 1336 1346 1399 1405 1424 1430 2907 2913 2980 2990 3030 3034", "structure_Å": "C1 0.00 0.00 3.21; H2 0.77 -0.49 2.60; H3 0.36 0.99 3.53; H4 -0.18 -0.62 4.10; C5 -1.30 0.10 2.45; H6 -0.69 1.21 1.29; C7 -2.40 0.89 3.11; H8 -3.29 0.96 2.47; H9 -2.68 0.36 4.04; H10 -2.06 1.90 3.38; O11 -1.65 -0.94 1.74; Cu(s) -1.76 1.16 -0.03; Cu(s) -3.06 -1.13 0.09; Cu(s) -0.47 -1.23 0.01"}}, "run_times": ["a search for a fragment's poses with the learned potential PET-MAD (75 atoms): 385 s on 16 vCPUs (AMD EPYC).", "a search for a step's saddles with the learned potential PET-MAD (75 atoms): 1,194 s on 16 vCPUs (Intel Xeon).", "rev-vdW-DF2 search for a saddle and its ends in our DFT code, with the learned potential PET-MAD choosing the steps (75 atoms): 1,941 s on 16 vCPUs (Intel Xeon).", "rev-vdW-DF2 relaxation of a slab in our DFT code (64 atoms): 33 s on 16 vCPUs (AMD EPYC).", "rev-vdW-DF2 single point on a slab in our DFT code, with a search for lower electronic states, 3 runs (64 to 75 atoms): 22 to 407 s each on 16 vCPUs (AMD EPYC).", "r²SCAN+rVV10 single point on a slab in our DFT code, with a search for lower electronic states, 2 runs (64 to 75 atoms): 210 to 301 s each on 16 vCPUs (AMD EPYC).", "optB88-vdW single point on a slab in our DFT code, with a search for lower electronic states, 2 runs (64 to 75 atoms): 65 to 73 s each on 16 vCPUs (AMD EPYC, Intel Xeon).", "RPBE single point on a slab in our DFT code, with a search for lower electronic states, 2 runs (64 to 75 atoms): 50 s each on 16 vCPUs (AMD EPYC).", "searches for saddles and their ends with a learned potential, and not DFT (75 atoms): 19 s on one shared H100.", "rev-vdW-DF2 force constants of an adsorbate by finite differences in our DFT code, 2 runs (75 atoms): 477 to 1,353 s each on 16 vCPUs (AMD EPYC, Intel Xeon)."]}